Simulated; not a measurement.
{"formula": "PbTiO3", "space_group": "C2/c", "property": "point defect", "of": {"defect": "interstitial Ti"}, "method": {"name": "HSE06 supercell at one k-point, with the atoms held where r²SCAN left them after a search in PBEsol, and corrected for its size", "program": "VASP 6.6.1, with our DFT code for the band gap and the permittivities, and pydefect 0.10.1 for the correction"}, "notes": ["Charges from +4 to 0 were calculated, in a supercell of 60 atoms whose images lie 9.5 Å apart. There, at one mean-value k-point, away from Γ, VASP relaxed 16 defect structures with PBEsol, and then, with r²SCAN, the best at each charge that the defect held. A relaxation stops, often at its first step in the second functional, once it is predicted to gain under 4 meV more in the first or 8 meV in the second, and that gain is counted. One that runs out of steps may have up to 50 meV left. The size correction (after Kumagai and Oba) uses a static permittivity of 22 to 56 by axis.", "Each charge's spin was chosen at a k-point that splits degenerate levels, and in PBEsol unless another came close there, so a higher one may be the true one. Only its likeliest places were calculated, so a lower one may have been missed. Only the nearest neighbours are listed, so longer bonds may be left out.", "In such a compound of Pb and Ti, HSE06's gap may be too wide as well as too narrow, and the levels' depths err with it.", "The remaining notes are on the crystal's structure and ground state.", "In a wide-gap oxide of Ti, V, Nb, Ta, Mo or W, the gap in r²SCAN is typically 0 to 15% below the measured edge of absorption, by our tests."], "caution": "Some of these results are doubtful; see the notes after them.", "structure": {"cell": {"a": 10.282, "b": 11.968, "c": 5.163, "beta": 88.39}, "sites": [["Pb", "8f", 0.1973, 0.1523, 0.2499], ["Ti", "4e", 0, 0.4304, 0.25], ["Ti", "4e", 0, 0.6977, 0.25], ["O", "8f", 0.0962, 0.4388, 0.9158], ["O", "8f", 0.102, 0.323, 0.4198], ["O", "8f", 0.1381, 0.2159, 0.8516]], "relaxed_in": "r²SCAN", "starting_structure": "a calculated one from the Alexandria database"}, "values": {"host_band_gap_eV": 3.85, "stable_charges": [4, 3, 2, 1, 0], "further_charges_may_be_stable": true, "transition_levels": [{"charges": "+4/+3", "above_valence_band_eV": 2.3, "below_conduction_band_eV": 1.56}, {"charges": "+3/+2", "above_valence_band_eV": 3.06, "below_conduction_band_eV": 0.79}, {"charges": "+2/+1", "above_valence_band_eV": 3.44, "below_conduction_band_eV": 0.41}, {"charges": "+1/0", "above_valence_band_eV": null, "below_conduction_band_eV": null}]}, "ground_state": {"method": "r²SCAN", "program": "our DFT code", "energy_above_hull_meV_per_atom": 44, "magnetic_order": "none"}, "notes_on_the_results": {"notes": ["VASP then ran HSE06 on six of the defect's structures and on the perfect cell, with the atoms held. Those are the states that were stable in r²SCAN or might become so, with any other spin that lay lowest in PBEsol but that neither of the two could hold, and the hybrid hasn't tested any other charge. The valence-band top is the perfect cell's highest level, moved by r²SCAN's step from its k-point to the true top, and the gap of 3.9 eV is HSE06's by our DFT code. These values leave out spin–orbit coupling, which narrows the ground state's gap by 0.09 eV.", "A carrier that is widely spread in r²SCAN isn't shown to be localised in the hybrid. In so small a cell its exchange with itself and the size correction then make its level too deep, so that isn't settled.", "As the Fermi level rises through the gap, the defect's charge goes from +4 to +3, then +2, then +1, then 0. (+4/+3) lies 2.30 eV above the valence-band top and 1.56 eV below the conduction-band bottom. (+3/+2) lies 3.06 eV above the valence-band top and 0.79 eV below the conduction-band bottom. (+2/+1) lies 3.44 eV above the valence-band top and 0.41 eV below the conduction-band bottom. (+1/0) isn't settled, and came out 3.55 eV above the valence-band top and 0.30 eV below the conduction-band bottom. No negative state was found to be stable in the gap.", "Counting from the valence-band top, the study from r²SCAN's energies, in the same gap, has (+4/+3) at 2.49 eV; (+3/+2) at 2.98 eV; (+2/+1) at 3.23 eV; (+1/0) not settled.", "At a charge of +4, it has 4 O at 1.81 to 2.02 Å. At a charge of +3, with one unpaired electron and 88% of the atoms' spin on one Ti, it has 4 O at 1.90 to 2.17 Å. At a charge of +2, with two unpaired electrons and 89% of the atoms' spin on two Ti, it has 4 O at 1.96 to 2.14 Å. At a charge of +1, with three unpaired electrons and 74% of the atoms' spin on two Ti, it has 4 O at 1.98 to 2.20 Å. At a charge of 0, with two unpaired electrons and 87% of the atoms' spin on three Ti, it has 4 O at 1.97 to 2.25 Å.", "At a charge of 0, HSE06 leaves a force of 1.1 eV/Å, net of any in the perfect cell, on an atom, so that state might gain up to some tenths of an eV by relaxing.", "Where Ti has a partly filled d or f shell, its levels are less sure, since its structures and spins come from semilocal functionals, and a hybrid too can misplace such a shell. No run was made at a negative charge, since the search stops where PBEsol shows no level of the defect's own for more electrons, so such a state isn't ruled out.", "In r²SCAN another spin lay about as low at a charge of +1. The hybrid may not have been run with that spin, so such a charge may be more stable than it seems here.", "The remaining notes are on the crystal's structure and ground state.", "The crystal's relaxation moved far from the starting structure.", "The crystal lies 44 meV per atom above another structure of this formula, a measured one (COD 2107521) in space group P4mm."], "on_the_method": {"known_error": "This sort of defect wasn't checked systematically, but donors' levels deeper than 0.1 eV were 0.3 eV from measured ones on average, and anion vacancies' 0.5 eV."}}, "run_times": {"this_property": ["Our DFT code, r²SCAN single point (20 atoms, 30 k-points): 6 s on 4 vCPUs (AMD EPYC).", "Our DFT code, HSE06 single point with band energies (20 atoms, 16 k-points, bands at 3 k-points): 80 s on 16 vCPUs (Intel Xeon).", "Our DFT code, r²SCAN single point with band energies (20 atoms, 54 k-points, bands at 4 k-points): 16 s on 4 vCPUs (Intel Xeon).", "Our DFT code, r²SCAN DFPT Γ-point phonons, permittivity and Born charges with their ground state (20 atoms, 30 k-points, further k-points of its own for the field's response): 29 s on 16 vCPUs (AMD EPYC).", "pydefect, finite-size charge corrections, 22 runs: 2 to 4 s each on 4 vCPUs, summing to 49 s.", "Its runs, timed or not, include those on the perfect crystal, and the semilocal search for the defect's structures."]}}